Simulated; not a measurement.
{"formula": "Sr2PbZrO6", "space_group": "P2_1/c", "property": "refractive index and optical absorption", "method": {"name": "r²SCAN by independent particles, moved to HSE06's gap, without excitons, local fields, phonons or spin–orbit coupling", "program": "dft", "known_error": "In our tests on 54 crystals with direct gaps over 1.2 eV, it missed the refractive index measured below the gap by 3% on average, while Abbe numbers were about a quarter too high, and absorption near the edge was often only half the measured."}, "notes": ["If p, d or f levels of Pb form a band edge, spin–orbit coupling mixes them, which can brighten a weak or forbidden transition, though not one that parity forbids.", "The onsets share the error of HSE06's gap. In our tests on 150 semiconductors to which it gave 1 to 4 eV, HSE06 missed the measured gap by 0.3 eV on average, and was up to about 1 eV too narrow in ionic ones.", "The remaining notes are on the crystal's structure and ground state.", "The gap in r²SCAN is typically 20 to 30% too narrow, by our tests."], "structure": {"cell": {"a": 5.828, "b": 5.91, "c": 10.123, "beta": 125.13}, "sites": [["Sr", "4e", 0.2405, 0.0388, 0.7495], ["Pb", "2a", 0, 0, 0], ["Zr", "2d", 0.5, 0, 0.5], ["O", "4e", 0.1707, 0.2051, 0.4572], ["O", "4e", 0.2508, 0.7147, 0.4549], ["O", "4e", 0.3379, 0.025, 0.2547]], "relaxed_in": "r²SCAN", "starting_structure": "a calculated one from the Alexandria database"}, "values": {"refractive_index_at_long_wavelengths": 2.04, "electronic_permittivity": 4.18, "refractive_index_at_589_nm": 2.1, "refractive_index_at_589_nm_by_polarisation": {"perpendicular to the ab plane": 2.09, "along b": 2.1, "along a": 2.11}, "birefringence_at_long_wavelengths": 0.01, "birefringence_at_589_nm": 0.011, "abbe_number": 25, "onset_of_direct_absorption_at_1_per_μm_eV": 4.2, "onset_above_band_gap_eV": 0.42, "onset_of_direct_absorption_at_10_per_μm_eV": 4.51, "direct_absorption_at_589_nm_per_μm": 0, "efficiency_of_an_ideal_solar_cell_0.5_μm_thick_by_direct_absorption_percent": 0.0}, "ground_state": {"method": "r²SCAN", "program": "dft", "energy_above_hull_meV_per_atom": 0, "magnetic_order": "none"}, "notes_on_the_results": {"notes": ["Every transition is moved up by 1.03 eV, which makes the least direct gap 4.07 eV, as in HSE06. The band gap in HSE06 is 3.78 eV, and without phonons nothing is absorbed between the two.", "The transition across r²SCAN's least direct gap, at Γ, is forbidden or nearly so: its Kane energy 2|p|²/m is under 0.01 eV. The first transition at that point whose mean Kane energy is 1 eV or more lies 0.40 eV higher.", "The polarisations' onsets lie close together: their spread, from where one reaches 1 per μm to where all do, is 0.03 eV.", "Up to 11 eV, the mean ε₂, smoothed by 0.1 eV, has peaks of 5.1 at 5.1 eV, 6.1 at 7.6 eV, 4.5 at 8.5 eV and 4.1 at 9.6 eV."]}, "run_times": {"this_property": ["HSE06 single point with band energies (20 atoms, 36 k-points, bands at 10 k-points): 55 s on 16 vCPUs (Intel Xeon).", "r²SCAN single point with independent-particle optics (20 atoms, 75 k-points, 173 bands, k·p interpolation between the k-points): 2.2 min on 4 vCPUs (Intel Xeon).", "r²SCAN single point with independent-particle optics (20 atoms, 75 k-points, 1 k-point for the optics, 62 empty bands): 46 s on 4 vCPUs (Intel Xeon).", "Together these used 26 vCPU-minutes."]}}